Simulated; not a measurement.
{"formula": "Ag6SiO4(SeO4)", "space_group": "I4_1/amd", "property": "point defect", "of": {"defect": "N on O's site", "site": ["O", "16h", 0, 0.0577, 0.8231]}, "method": {"name": "HSE06 supercell at one k-point, with the atoms held where r²SCAN left them after a search in PBEsol, and corrected for its size", "program": "VASP 6.6.1, with our DFT code for the band gap and the permittivities, and pydefect 0.10.1 for the correction", "known_error": "Only two deep acceptors' levels were checked, which were 0.06 and 0.13 eV deeper than measured; those tests had no host whose gap r²SCAN closes."}, "notes": ["Only the nearest neighbours are listed, so longer bonds may be left out.", "The remaining notes are on the crystal's structure and ground state.", "r²SCAN puts Cu's and Ag's filled d levels too high, so such a compound's gap is typically 0.8 to 1.5 eV too narrow, and can close."], "caution": "Some of these results are doubtful; see the notes after them.", "values": {"host_band_gap_eV": 0.81, "stable_charges": [0, -1], "transition_levels": [{"charges": "0/-1", "above_valence_band_eV": 0.77, "below_conduction_band_eV": 0.04}]}, "structure": {"origin_choice": 2, "cell": {"a": 7.024, "c": 18.122}, "sites": [["Ag", "8e", 0, 0.25, 0.111], ["Ag", "16f", 0.2022, 0, 0], ["Si", "4a", 0, 0.75, 0.125], ["Se", "4b", 0, 0.25, 0.375], ["O", "16h", 0, 0.057, 0.4268], ["O", "16h", 0, 0.0577, 0.8231]], "relaxed_in": "r²SCAN", "starting_structure": "a guess, made by putting other elements into another crystal's structure, and relaxing or resizing it with learned potentials"}, "ground_state": {"method": "r²SCAN", "program": "our DFT code", "energy_above_hull_meV_per_atom": 0, "magnetic_order": "none"}, "notes_on_the_results": {"notes": ["Charges from +1 to −1 were calculated, in a supercell of 64 atoms whose images lie 9.9 Å apart. There, at one mean-value k-point, away from Γ, VASP relaxed ten defect structures with PBEsol, and then, with r²SCAN, the best at each charge that the defect held. A relaxation stops, often at its first step in the second functional, once it is predicted to gain under 4 meV more in the first or 8 meV in the second, and that gain is counted. One that runs out of steps may have up to 50 meV left. The size correction (after Kumagai and Oba) uses a static permittivity of 8.2 to 9.0 by axis, from our DFT code's perturbation theory with r²SCAN. That functional gives this crystal next to no gap, so the permittivity is a rough one, from a coarse k-mesh that avoids the points of high symmetry. Of two sites it is on the one that is lowest at a charge of −1, by 0.03 eV in PBEsol. Its other charges were started only there, and on another site its levels may differ.", "VASP then ran HSE06 on three of the defect's structures and on the perfect cell, with the atoms held. Those are the states that were stable in r²SCAN or might become so, and the hybrid hasn't tested any other charge. The valence-band top is the perfect cell's highest level, moved by r²SCAN's step from its k-point to the true top, and the gap of 0.8 eV is HSE06's by our DFT code.", "As the Fermi level rises through the gap, the defect's charge goes from 0 to −1. (0/−1) lies 0.77 eV above the valence-band top and 0.04 eV below the conduction-band bottom. No positive state was found to be stable in the gap (though the crossing (+1/0) lies only 0.04 eV inside the valence band).", "Counting from the valence-band top, the study from r²SCAN's energies, in the same gap, has no level in the gap.", "At a charge of −1, it has 1 Si at 1.73 Å and 3 Ag at 2.09 to 2.26 Å, where O had 1 Si at 1.65 Å and 2 Ag at 2.20 Å. At a charge of 0, with one unpaired electron and 56% of the atoms' spin on one N and two Ag, it has 1 Si at 1.73 Å and 3 Ag at 2.09 to 2.25 Å, where O had 1 Si at 1.65 Å and 2 Ag at 2.20 Å.", "At a charge of +1, HSE06 leaves a force of 0.7 eV/Å, net of any in the perfect cell, on an atom of a localised state that misses being stable by 0.04 eV, so that state might gain up to some tenths of an eV by relaxing.", "Not every starting structure settled in the search for a distortion that traps a hole at a charge of −1, so a lower state at a charge of 0 may have been missed.", "The level (0/−1) lies so near the conduction-band bottom that the charge −1 may not be stable.", "In r²SCAN the crystal's bands meet or nearly do, so its step to the valence-band top is rough."]}, "run_times": {"this_property": ["Our DFT code, r²SCAN single point (32 atoms, 32 k-points): 19 s on 4 vCPUs (AMD EPYC).", "Our DFT code, HSE06 single point, 2 runs (32 atoms, 32 k-points): 2.8 to 3.0 min each on 16 vCPUs (AMD EPYC).", "Our DFT code, HSE06 single point with band energies (32 atoms, 32 k-points, bands at 3 k-points): 2.7 min on 32 vCPUs (AMD EPYC).", "Our DFT code, r²SCAN single point with band energies (32 atoms, 75 k-points, bands at 4 k-points): 11 s on 16 vCPUs (AMD EPYC).", "Our DFT code, r²SCAN DFPT permittivity and Born charges with their ground state (32 atoms, 3×3×3 k-mesh): 12 min on 16 vCPUs (AMD EPYC).", "Our DFT code, r²SCAN DFPT Γ-point phonons with their ground state (32 atoms, 3×3×3 k-mesh): 43 min on 16 vCPUs (AMD EPYC).", "pydefect, finite-size charge corrections, 13 runs: 2 to 3 s each on 4 vCPUs (AMD EPYC), summing to 28 s.", "Its runs, timed or not, include those on the perfect crystal, and the semilocal search for the defect's structures."]}}